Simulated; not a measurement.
{"formula": "Ca4Si2O7F2", "space_group": "P2_1/c", "property": "point defect", "of": {"defect": "N on O's site", "site": ["O", "4e", 0.4363, 0.2292, 0.6209]}, "method": {"name": "DD-RSH-CAM supercell at one k-point, with the atoms held where r²SCAN left them after a search in PBEsol, and corrected for its size", "program": "VASP 6.6.1, with our DFT code for the band gap and the permittivities, and pydefect 0.10.1 for the correction", "known_error": "Four deep acceptors' levels were 0.4 to 1.2 eV deeper than measured."}, "notes": ["Charges from +1 to −1 were calculated, in a supercell of 120 atoms whose images lie 11.0 Å apart. There, at one mean-value k-point, away from Γ, VASP relaxed eleven defect structures with PBEsol, and then, with r²SCAN, the best at each charge that the defect held. A relaxation stops, often at its first step in the second functional, once it is predicted to gain under 4 meV more in the first or 8 meV in the second, and that gain is counted. One that runs out of steps may have up to 50 meV left. The size correction (after Kumagai and Oba) uses a static permittivity of 7.8 to 9.0 by axis. Of three sites it is on the one that is lowest at a charge of −1, by 0.76 and 0.80 eV in PBEsol. Its other charges were started only there, and on another site its levels may differ. Of the seven sites that O has, only three were calculated.", "Only the nearest neighbours are listed, so longer bonds may be left out.", "In our tests on nine oxides of Zn, Cd or main-group metals, DD-RSH-CAM's gap was always wider than the measured one, by 0.7 eV on average. So this gap may be too wide, and levels may lie nearer one edge or both than is given.", "The remaining notes are on the crystal's structure and ground state.", "The gap in r²SCAN is typically 20 to 30% too narrow, by our tests."], "caution": "Some of these results are doubtful; see the notes after them.", "structure": {"cell": {"a": 7.524, "b": 10.527, "c": 10.88, "beta": 109.5}, "sites": [["Ca", "4e", 0.0296, 0.0847, 0.3159], ["Ca", "4e", 0.1639, 0.6326, 0.586], ["Ca", "4e", 0.3298, 0.1351, 0.9239], ["Ca", "4e", 0.4703, 0.5964, 0.2007], ["Si", "4e", 0.227, 0.194, 0.6326], ["Si", "4e", 0.3477, 0.6918, 0.8778], ["O", "4e", 0.0887, 0.2358, 0.4904], ["O", "4e", 0.2184, 0.0467, 0.67], ["O", "4e", 0.2291, 0.2187, 0.2559], ["O", "4e", 0.2209, 0.7195, 0.2599], ["O", "4e", 0.3024, 0.5447, 0.8374], ["O", "4e", 0.3612, 0.7324, 0.0242], ["O", "4e", 0.4363, 0.2292, 0.6209], ["F", "4e", 0.0748, -0.0005, 0.8968], ["F", "4e", 0.4274, 0.505, 0.6003]], "relaxed_in": "r²SCAN", "starting_structure": "a measured one from the Crystallography Open Database"}, "values": {"host_band_gap_eV": 8.92, "stable_charges": null, "transition_levels": [{"charges": "+1/0", "above_valence_band_eV": null, "below_conduction_band_eV": null}, {"charges": "0/-1", "above_valence_band_eV": 4.36, "below_conduction_band_eV": 4.55}]}, "ground_state": {"method": "r²SCAN", "program": "our DFT code", "energy_above_hull_meV_per_atom": 0, "magnetic_order": "none"}, "notes_on_the_results": {"notes": ["VASP then ran DD-RSH-CAM on three of the defect's structures and on the perfect cell, with the atoms held. Those are the states that were stable in r²SCAN or might become so, and the hybrid hasn't tested any other charge. The valence-band top is the perfect cell's highest level, moved by r²SCAN's step from its k-point to the true top, and the gap of 8.9 eV is DD-RSH-CAM's by our DFT code. DD-RSH-CAM's share of exact exchange falls from 100% at short range to 38% at long range, which is the inverse of the crystal's electronic permittivity, and is half way between at 0.3 Å.", "The study in r²SCAN has these doubts. At a charge of +1, but for the move of the valence-band top to HSE06's, holes are bound hardly more deeply than in the perfect crystal, if at all, and may lie on the host. So that charge isn't counted. Whether a charge more positive than 0 is stable isn't known, since that turns on an energy that this method can't give. The hybrid ran only on its structures, so a level beside a charge of +1 isn't settled here either.", "As the Fermi level rises through the gap, the defect's charge seems to go from +1 to 0, then −1. (+1/0) isn't settled, and came out 1.16 eV above the valence-band top and 7.75 eV below the conduction-band bottom. (0/−1) lies 4.36 eV above the valence-band top and 4.55 eV below the conduction-band bottom.", "Counting from the valence-band top, the study from r²SCAN's energies, in HSE06's gap of 6.5 eV, has (+1/0) at 0.53 eV; (0/−1) at 2.57 eV. That puts (+1/0) 5.92 eV and (0/−1) 3.88 eV below HSE06's conduction-band bottom. Not all of that study's levels are settled.", "At a charge of −1, it has 2 Si at 1.67 Å and 2 Ca at 2.36 to 2.44 Å, where O had 2 Si at 1.67 Å and 2 Ca at 2.48 to 2.59 Å. At a charge of 0, with one unpaired electron and 72% of the atoms' spin on one N, it has 2 Si at 1.71 Å and 1 Ca at 2.48 Å, where O had 2 Si at 1.67 Å and 1 Ca at 2.48 Å. At a charge of +1, it has 2 Si at 1.72 Å and 1 Ca at 2.54 Å, where O had 2 Si at 1.67 Å and 1 Ca at 2.48 Å.", "At a charge of +1, DD-RSH-CAM leaves a force of 2.1 eV/Å, net of any in the perfect cell, on an atom, so that state might gain up to some tenths of an eV by relaxing."]}, "run_times": {"this_property": ["Our DFT code, r²SCAN DFPT permittivity and Born charges with their ground state (60 atoms, 20 k-points, further k-points of its own for the field's response): 63 s on 16 vCPUs (AMD EPYC).", "Our DFT code, RPA@r²SCAN dielectric matrix at one q-point with its ground state (60 atoms, 1 k-point, 3,388 empty bands, 100 eV screening cutoff): 3.4 min on 16 vCPUs (AMD EPYC).", "Our DFT code, DD-RSH-CAM single point (60 atoms, 6 k-points): 2.7 min on 32 vCPUs (AMD EPYC).", "Our DFT code, DD-RSH-CAM's screened stand-in single point with band energies (60 atoms, 6 k-points, bands at 1 k-point): 3.6 min on 32 vCPUs (AMD EPYC).", "Our DFT code, r²SCAN single point (60 atoms, 20 k-points): 13 s on 16 vCPUs (AMD EPYC).", "Our DFT code, HSE06 single point with band energies (60 atoms, 6 k-points, bands at 1 k-point): 3.2 min on 32 vCPUs (AMD EPYC).", "Our DFT code, r²SCAN single point with band energies (60 atoms, 24 k-points, bands at 4 k-points): 23 s on 16 vCPUs (AMD EPYC).", "Our DFT code, r²SCAN DFPT Γ-point phonons, permittivity and Born charges with their ground state (60 atoms, 20 k-points, further k-points of its own for the field's response): 6.3 min on 16 vCPUs (AMD EPYC).", "pydefect, finite-size charge corrections, 12 runs: 2 to 3 s each on 4 vCPUs, summing to 30 s.", "Its runs, timed or not, include those on the perfect crystal, and the semilocal search for the defect's structures."]}}